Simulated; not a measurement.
{"material": "amorphous Be₀.₇Mg₀.₃O₁ on GaN", "family": "amorphous insulators on GaN and silicon carbide", "design": {"channel": "GaN", "host": "Be", "guest": "Mg", "share": 0.3, "nitrogen": 0}, "what": "one cell of amorphous Be₀.₇Mg₀.₃O₁", "formula": "Be51Mg22O73", "method": "Quenched from the melt with the learned potential PET-MAD, which also gave the vibrations, and relaxed with its cell in r²SCAN (our DFT code). The gap with vibrations is from one snapshot, so its difference from the gap at rest is noisy. A gap is at Γ. It passes over one filled level for every 20 anions, and up to as many empty ones that are spread over fewer than ten atoms. The optical permittivity is from r²SCAN in VASP.", "check_against_measurements": {"summary": "Barriers for holes were compared with 18 photoemission values from three groups, mostly of simple oxides on GaN. A change of insulator within one group's values was 0.63 eV off, against 1.03 eV for predicting no change, but among the metal oxides alone it was hardly better than predicting no change. Barriers for electrons failed the same check (1.6 eV off, no better than no change), and oxynitrides, the interface's own dipole and the other properties are unchecked.", "properties": {"barrier for holes": {"bar": "missed, with an error in a change of 0.63 eV, where 0.5 was allowed and predicting no change gives 1.03", "least_change_taken_as_resolved": "0.65 eV"}}, "failed": {"barrier for electrons": "an error in a change of 1.63 eV, against a bar of 0.50 and 1.60 for predicting no change"}}, "known_limit": "Against 12 measured cases on GaN and SiC, ten of this method's conduction edges were within about 0.8 eV, as often high as low. MgO's was about 3 eV too low, and that of an oxide of Al and Ti 1.5 eV too high. So a change in the barrier for electrons between insulators was no better than predicting none.", "caveats": ["By our own rule, a cell is partly crystallised if its cations' strongest Bragg peak is over half a perfect crystal's. Glassy ones have 0.15 to 0.4 of it, and some lie between.", "The hybrid's gaps of these glasses can miss those of real films by about 2 eV either way. Silica's is 9.9 eV against a measured 8.9 (Afanas'ev and Stesmans, 2000), and MgO's barriers on GaN are 2.3 eV for holes and 0.1 for electrons, against a measured 1.2 and 2.8 (Supardan and colleagues, 2019)."], "quench_ps": 14.7, "partly_crystallised": false, "density_g_cm3": 2.61, "optical_permittivity_zz": 2.722, "gap_ev": {"r2scan": 4.656, "hse06": 5.725, "dielectric_dependent_pbe0": 7.607, "dielectric_dependent_pbe0_with_vibrations": 7.295}, "cations": {"Be": {"anions_around": 3.569, "median_bond_angstrom": 1.603}, "Mg": {"anions_around": 4.818, "median_bond_angstrom": 2.041}}, "largest_force_left_ev_angstrom": 0.031, "structure_from_learned_potential": {"lattice_angstrom": [[11.118, 0.0, 0.0], [0.0, 11.118, 0.0], [0.0, 0.0, 11.118]], "sites_fractional": [["Mg", 0.3594, 0.726, 0.5037], ["O", 0.1801, 0.1728, 0.8116], ["O", 0.847, 0.9371, 0.7995], ["Be", 0.6166, 0.0834, 0.1926], ["O", 0.9636, 0.1242, 0.8766], ["O", 0.2765, 0.4912, 0.9754], ["Be", 0.2438, 0.5121, 0.3461], ["O", 0.1494, 0.4712, 0.5791], ["Be", 0.3956, 0.6166, 0.2613], ["O", 0.7838, 0.6983, 0.3866], ["Be", 0.3538, 0.1689, 0.5329], ["O", 0.7275, 0.4843, 0.308], ["O", 0.7302, 0.8134, 0.6295], ["Be", 0.7969, 0.4396, 0.4369], ["O", 0.5853, 0.5539, 0.743], ["O", 0.2894, 0.2424, 0.2116], ["O", 0.3018, 0.835, 0.6806], ["Be", 0.7523, 0.9165, 0.5346], ["O", 0.3512, 0.6098, 0.6497], ["Mg", 0.0675, 0.5855, 0.4714], ["O", 0.016, 0.7257, 0.5676], ["Be", 0.9394, 0.5148, 0.8436], ["Mg", 0.6297, 0.6091, 0.4238], ["Mg", 0.5514, 0.7002, 0.8703], ["O", 0.6482, 0.9055, 0.4434], ["Mg", 0.6282, 0.3403, 0.5411], ["O", 0.5475, 0.3396, 0.3685], ["O", 0.4882, 0.4613, 0.548], ["O", 0.9592, 0.1234, 0.1411], ["Be", 0.8899, 0.0648, 0.2578], ["Be", 0.814, 0.1386, 0.0937], ["O", 0.9106, 0.5833, 0.1892], ["Be", 0.8386, 0.6346, 0.0708], ["Mg", 0.4427, 0.9474, 0.0702], ["Be", 0.6348, 0.2669, 0.7885], ["Be", 0.3834, 0.5899, 0.9973], ["O", 0.6282, 0.3452, 0.9082], ["O", 0.7171, 0.3447, 0.6996], ["Be", 0.8744, 0.9001, 0.1017], ["Be", 0.8531, 0.3428, 0.7352], ["O", 0.5011, 0.5436, 0.3123], ["Be", 0.6081, 0.486, 0.045], ["Be", 0.2669, 0.1243, 0.9285], ["O", 0.5987, 0.9305, 0.1888], ["O", 0.0931, 0.3147, 0.0718], ["O", 0.7817, 0.2762, 0.054], ["Be", 0.5924, 0.4329, 0.2706], ["O", 0.5205, 0.9451, 0.6448], ["O", 0.3549, 0.0206, 0.9062], ["O", 0.5733, 0.3832, 0.1343], ["Be", 0.0208, 0.404, 0.3335], ["Be", 0.2331, 0.9672, 0.1358], ["Be", 0.2493, 0.726, 0.1131], ["O", 0.7447, 0.5126, 0.0336], ["Be", 0.0684, 0.087, 0.7971], ["Be", 0.2545, 0.1706, 0.6943], ["Be", 0.6388, 0.2672, 0.0411], ["O", 0.0559, 0.993, 0.6985], ["O", 0.5687, 0.1494, 0.0711], ["O", 0.1366, 0.7544, 0.8387], ["Mg", 0.285, 0.8571, 0.8881], ["O", 0.7271, 0.5142, 0.5428], ["Be", 0.5906, 0.8343, 0.5691], ["Mg", 0.5087, 0.0056, 0.8292], ["Be", 0.9184, 0.9816, 0.6911], ["O", 0.2715, 0.2764, 0.5997], ["O", 0.8357, 0.5732, 0.7387], ["Mg", 0.0355, 0.7584, 0.9777], ["Mg", 0.7368, 0.8387, 0.2834], ["Mg", 0.6801, 0.8723, 0.0192], ["Mg", 0.4405, 0.2621, 0.1183], ["Mg", 0.0333, 0.2856, 0.896], ["Be", 0.0423, 0.6363, 0.2249], ["Be", 0.4493, 0.4358, 0.4142], ["O", 0.9272, 0.1243, 0.3838], ["O", 0.9895, 0.9212, 0.0169], ["O", 0.5091, 0.1235, 0.2929], ["Be", 0.0571, 0.026, 0.0939], ["Mg", 0.4993, 0.95, 0.3469], ["Be", 0.53, 0.2086, 0.3939], ["Be", 0.5353, 0.0915, 0.6339], ["Be", 0.813, 0.6542, 0.8509], ["O", 0.9681, 0.3249, 0.66], ["Be", 0.0252, 0.8805, 0.2844], ["Be", 0.5016, 0.5838, 0.6242], ["O", 0.1059, 0.3058, 0.41], ["O", 0.2733, 0.8508, 0.0636], ["Mg", 0.1546, 0.4826, 0.1016], ["Be", 0.2407, 0.2689, 0.3452], ["O", 0.5105, 0.1813, 0.5279], ["O", 0.531, 0.8681, 0.9368], ["O", 0.345, 0.9981, 0.2195], ["O", 0.4086, 0.3971, 0.8076], ["O", 0.1189, 0.5045, 0.2822], ["O", 0.5332, 0.7049, 0.5423], ["Be", 0.3615, 0.1247, 0.2769], ["O", 0.0747, 0.4754, 0.8087], ["O", 0.1221, 0.6639, 0.1059], ["Be", 0.7588, 0.8411, 0.7641], ["O", 0.3604, 0.6419, 0.1314], ["Be", 0.8246, 0.2232, 0.3338], ["Be", 0.3732, 0.9395, 0.6048], ["O", 0.7921, 0.0106, 0.0283], ["Be", 0.1963, 0.3589, 0.5073], ["O", 0.3647, 0.6907, 0.8692], ["Be", 0.8941, 0.0065, 0.9205], ["O", 0.7203, 0.752, 0.8618], ["O", 0.9307, 0.3222, 0.2551], ["O", 0.9295, 0.4948, 0.415], ["Be", 0.0644, 0.4246, 0.6796], ["O", 0.1825, 0.0868, 0.0496], ["O", 0.7991, 0.7728, 0.1028], ["Mg", 0.1169, 0.8305, 0.684], ["O", 0.3318, 0.0727, 0.6358], ["O", 0.5834, 0.1459, 0.7529], ["Be", 0.5275, 0.463, 0.8451], ["Be", 0.9522, 0.0157, 0.4626], ["O", 0.8917, 0.9239, 0.2489], ["Be", 0.9979, 0.2542, 0.1553], ["O", 0.9178, 0.628, 0.9403], ["O", 0.1185, 0.9546, 0.2157], ["Be", 0.3313, 0.3745, 0.9171], ["O", 0.0572, 0.9292, 0.4352], ["Be", 0.2135, 0.2251, 0.0876], ["O", 0.7564, 0.1326, 0.2371], ["O", 0.3052, 0.3985, 0.398], ["O", 0.8622, 0.9923, 0.5634], ["O", 0.2951, 0.1459, 0.4037], ["Be", 0.8407, 0.5885, 0.3166], ["O", 0.3171, 0.2556, 0.9864], ["Be", 0.3452, 0.7146, 0.7333], ["O", 0.7861, 0.2977, 0.4483], ["O", 0.8795, 0.3839, 0.8685], ["Mg", 0.2016, 0.5908, 0.8468], ["Mg", 0.8314, 0.6678, 0.5708], ["Mg", 0.3451, 0.4313, 0.65], ["Mg", 0.9553, 0.2587, 0.5003], ["Mg", 0.225, 0.9773, 0.3714], ["Be", 0.7125, 0.5027, 0.6872], ["O", 0.2974, 0.6368, 0.3638], ["O", 0.0422, 0.736, 0.3287], ["O", 0.3619, 0.8983, 0.4589], ["Mg", 0.8164, 0.421, 0.168], ["Be", 0.7684, 0.3818, 0.9532], ["O", 0.5167, 0.5505, 0.9673], ["Be", 0.0298, 0.7962, 0.4519]]}, "structure_after_r2scan": {"lattice_angstrom": [[11.265, -0.046, -0.152], [-0.046, 10.947, -0.001], [-0.152, -0.001, 11.158]], "sites_fractional": [["Mg", 0.3622, 0.7264, 0.5016], ["O", 0.1821, 0.1746, 0.8101], ["O", 0.8473, 0.9393, 0.7978], ["Be", 0.6135, 0.0802, 0.191], ["O", 0.9684, 0.1246, 0.8782], ["O", 0.2773, 0.4889, 0.9752], ["Be", 0.2467, 0.5206, 0.3487], ["O", 0.1482, 0.4687, 0.5841], ["Be", 0.4007, 0.6201, 0.258], ["O", 0.7817, 0.7039, 0.3852], ["Be", 0.3555, 0.1679, 0.5345], ["O", 0.7295, 0.4869, 0.3064], ["O", 0.7285, 0.8138, 0.6292], ["Be", 0.7965, 0.4375, 0.4343], ["O", 0.5861, 0.5533, 0.7429], ["O", 0.2915, 0.2442, 0.2122], ["O", 0.2981, 0.8332, 0.6787], ["Be", 0.7519, 0.9163, 0.534], ["O", 0.3578, 0.6097, 0.6442], ["Mg", 0.0611, 0.5804, 0.4731], ["O", 0.0109, 0.7242, 0.5674], ["Be", 0.9357, 0.5165, 0.8453], ["Mg", 0.6303, 0.6127, 0.4257], ["Mg", 0.5499, 0.7005, 0.8671], ["O", 0.6465, 0.9112, 0.4434], ["Mg", 0.6271, 0.3398, 0.5409], ["O", 0.5441, 0.3414, 0.3662], ["O", 0.4918, 0.4606, 0.5472], ["O", 0.96, 0.1255, 0.1417], ["Be", 0.8961, 0.0689, 0.2571], ["Be", 0.8144, 0.1379, 0.093], ["O", 0.9082, 0.5893, 0.1933], ["Be", 0.8375, 0.636, 0.0708], ["Mg", 0.4403, 0.9465, 0.0684], ["Be", 0.6357, 0.2678, 0.7886], ["Be", 0.3851, 0.5893, 0.9948], ["O", 0.6283, 0.346, 0.9075], ["O", 0.7167, 0.3444, 0.7003], ["Be", 0.8733, 0.8988, 0.1013], ["Be", 0.8521, 0.3391, 0.7366], ["O", 0.5056, 0.5482, 0.3104], ["Be", 0.6104, 0.4852, 0.0433], ["Be", 0.2668, 0.124, 0.9285], ["O", 0.5946, 0.9281, 0.1882], ["O", 0.1015, 0.3135, 0.0644], ["O", 0.7783, 0.2733, 0.0551], ["Be", 0.5918, 0.4346, 0.2692], ["O", 0.5194, 0.9426, 0.646], ["O", 0.3521, 0.0192, 0.9066], ["O", 0.5757, 0.3828, 0.1337], ["Be", 0.0296, 0.4029, 0.3308], ["Be", 0.232, 0.9656, 0.1354], ["Be", 0.2492, 0.7235, 0.1144], ["O", 0.7458, 0.5126, 0.0347], ["Be", 0.0696, 0.0885, 0.7981], ["Be", 0.2565, 0.1696, 0.6948], ["Be", 0.6372, 0.264, 0.0385], ["O", 0.0547, 0.9918, 0.7012], ["O", 0.567, 0.1452, 0.0687], ["O", 0.1353, 0.7526, 0.8393], ["Mg", 0.2836, 0.8542, 0.8867], ["O", 0.7291, 0.5146, 0.5415], ["Be", 0.5902, 0.8368, 0.5696], ["Mg", 0.5018, 0.0083, 0.8291], ["Be", 0.9189, 0.9811, 0.6912], ["O", 0.2751, 0.2756, 0.5992], ["O", 0.833, 0.576, 0.7418], ["Mg", 0.039, 0.758, 0.978], ["Mg", 0.736, 0.8477, 0.2816], ["Mg", 0.6777, 0.8736, 0.0169], ["Mg", 0.4445, 0.2589, 0.1242], ["Mg", 0.0357, 0.2903, 0.8927], ["Be", 0.0427, 0.6363, 0.2283], ["Be", 0.4504, 0.4385, 0.4132], ["O", 0.9208, 0.1265, 0.3878], ["O", 0.9867, 0.9192, 0.0189], ["O", 0.5078, 0.1251, 0.2893], ["Be", 0.0568, 0.026, 0.0946], ["Mg", 0.4958, 0.9478, 0.345], ["Be", 0.5242, 0.2092, 0.3936], ["Be", 0.5375, 0.0898, 0.6339], ["Be", 0.8102, 0.6575, 0.8535], ["O", 0.9642, 0.3225, 0.6616], ["Be", 0.0261, 0.8818, 0.2858], ["Be", 0.5042, 0.5853, 0.6224], ["O", 0.1135, 0.3018, 0.4074], ["O", 0.2695, 0.849, 0.0614], ["Mg", 0.1605, 0.4811, 0.1046], ["Be", 0.2445, 0.271, 0.3461], ["O", 0.5101, 0.1799, 0.5274], ["O", 0.5275, 0.8677, 0.936], ["O", 0.3448, 0.9949, 0.22], ["O", 0.4085, 0.3953, 0.8095], ["O", 0.1203, 0.5117, 0.2902], ["O", 0.5348, 0.706, 0.5401], ["Be", 0.3604, 0.1241, 0.2765], ["O", 0.069, 0.4757, 0.8104], ["O", 0.1223, 0.6613, 0.1093], ["Be", 0.7561, 0.8438, 0.7638], ["O", 0.3621, 0.6418, 0.128], ["Be", 0.7961, 0.1901, 0.358], ["Be", 0.3729, 0.938, 0.6049], ["O", 0.7929, 0.0108, 0.0258], ["Be", 0.1963, 0.3576, 0.5099], ["O", 0.3626, 0.6875, 0.8659], ["Be", 0.8957, 0.0068, 0.9201], ["O", 0.7172, 0.7552, 0.8619], ["O", 0.9508, 0.3367, 0.2384], ["O", 0.9363, 0.4664, 0.4297], ["Be", 0.0614, 0.4233, 0.6811], ["O", 0.1824, 0.0846, 0.0495], ["O", 0.7935, 0.7734, 0.1044], ["Mg", 0.1157, 0.8286, 0.6841], ["O", 0.3333, 0.0715, 0.6379], ["O", 0.5827, 0.1459, 0.7535], ["Be", 0.5279, 0.4621, 0.8455], ["Be", 0.9557, 0.0186, 0.4678], ["O", 0.8948, 0.9256, 0.2485], ["Be", 0.0063, 0.2578, 0.1482], ["O", 0.9154, 0.6308, 0.9431], ["O", 0.1201, 0.9537, 0.217], ["Be", 0.3333, 0.372, 0.9181], ["O", 0.0593, 0.9332, 0.4378], ["Be", 0.2176, 0.2249, 0.086], ["O", 0.7524, 0.1245, 0.2394], ["O", 0.3076, 0.4048, 0.3991], ["O", 0.8647, 0.988, 0.5618], ["O", 0.2998, 0.1458, 0.4033], ["Be", 0.8228, 0.6025, 0.3008], ["O", 0.3219, 0.2525, 0.9891], ["Be", 0.3434, 0.7119, 0.7304], ["O", 0.7732, 0.2914, 0.4476], ["O", 0.8776, 0.3825, 0.8708], ["Mg", 0.1997, 0.588, 0.8476], ["Mg", 0.8318, 0.6694, 0.5748], ["Mg", 0.352, 0.4301, 0.6491], ["Mg", 0.953, 0.2811, 0.4901], ["Mg", 0.2257, 0.9765, 0.3724], ["Be", 0.7121, 0.5031, 0.6878], ["O", 0.3061, 0.6449, 0.3557], ["O", 0.0426, 0.7372, 0.3321], ["O", 0.3635, 0.9, 0.4599], ["Mg", 0.8172, 0.4161, 0.1714], ["Be", 0.7689, 0.3815, 0.9545], ["O", 0.5176, 0.5513, 0.9668], ["Be", 0.0281, 0.7978, 0.4537]]}, "run_times": ["r²SCAN and HSE06 on the channel's crystal in our DFT code (4 atoms): 11 s on 16 vCPUs (Intel Xeon).", "melt, quench and vibrations of the glass with PET-MAD, 6 runs (146 atoms): 2,640 to 3,391 s each on 4 vCPUs (AMD EPYC).", "r²SCAN relaxation of the glass in our DFT code, 6 runs (146 atoms): 229 to 534 s each on 16 vCPUs (AMD EPYC, Intel Xeon).", "levels of the glass in our DFT code, once with HSE06 and twice with dielectric-dependent PBE0, 6 runs (146 atoms): 226 to 505 s each on 16 vCPUs (AMD EPYC, Intel Xeon).", "melt and quench of the insulator on the channel with PET-MAD, 10 runs (331 atoms): 996 to 1,962 s each on 16 vCPUs (AMD EPYC, Intel Xeon).", "r²SCAN relaxation of the stack in our DFT code, 10 runs (421 atoms): 362 to 646 s each on 16 vCPUs (AMD EPYC, Intel Xeon)."]}